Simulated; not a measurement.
{"property": "migration barrier of a dopant or an impurity", "host": "LiTaO3", "host_structure": "rhombohedral", "guest": "Co", "defect": "interstitial Co", "charge": 1, "unpaired_electrons": 2, "choice_of_charge": "A rough first look in r²SCAN tried the charges +3, +2, +1 and 0, and set aside 0, for which it had no lowest form that held its carriers. This one was taken as the lowest of the rest over part of the gap. It needn't be the stable one at a given Fermi level.", "definition": "The highest point of the lowest path that was found on which the guest can travel without end in at least one direction, counted from the defect's lowest form (a form is a relaxed local minimum), at a fixed charge and spin. As for diffusion in equilibrium, the path needn't pass through that form, though a guest that starts there has to get out of it first. The guest may take a host atom's site while that atom stays beside it (within 3.3 Å for the lowest form, unless the path has a lower one, and about 4.7 Å on the way, or 0.3 Å more in the larger cell). It leaves out the energy to form the defect, and any trapping at others.", "method": "Plane-wave PAW DFT in our DFT code, on the host's r²SCAN lattice, with the supercell fixed and all atoms free. Forms were relaxed from many starts and joined by climbing-image elastic bands, in r²SCAN at 420 eV, in 80 sites with one mean-value k-point. The search then went on from its low forms and hops in 250 sites with the Γ point. In all it took 174 relaxations and 115 bands in r²SCAN. r²SCAN's barrier is from single points on the deciding structures, at 520 eV with one mean-value k-point. HSE06's adds to each of those the change from r²SCAN to HSE06 in the 80-site cell, where both relaxed the forms and the bands. HSE06 had no search of its own. The number of unpaired electrons was held, and a path on which it changes could be lower. A charged cell has a uniform background, and no correction, which would nearly cancel in a barrier. There is no zero-point, thermal, spin–orbit or added dispersion term.", "known_errors": "Against measured barriers of interstitials, r²SCAN missed 13 in covalent semiconductors, mostly silicon, by 0.11 eV on average (at worst 0.75 too low); 5 of H, Li and He in TiO₂, SnO₂ and In₂O₃ by 0.42 eV on average (at worst 1.15 too low); and 10 loosely measured ones, most in nitrides, by 0.43 eV on average (at worst 1.15 too low). HSE06 did about as well. None was of a halogen or in HfO₂, ZrO₂ or Al₂O₃, and a measured barrier can include trapping or be along a harder direction. The search can miss a lower form or path. A second one, with other random starts and twice the effort, moved 3 of 97 barriers by over 0.1 eV. VASP, on the same structures, came within 0.02 eV of 18 r²SCAN barriers of closed-shell defects in hosts with a gap, on average, and 0.11 at worst.", "migration_barrier_eV": {"r2SCAN": 1.15, "HSE06": 1.07}, "r2SCAN_barrier_is_for_travel": "within the (0 0 1) plane", "directions": {"about": "These are r²SCAN's as relaxed, and those by extent count from form A. Directions and planes are in the conventional cell, and stand for their equivalents, which together may span more dimensions than one path does. All but the lowest had a lighter search, and so are upper bounds.", "r2SCAN_barriers_by_extent_of_travel_eV": {"within the (0 0 1) plane": 1.15, "in all three dimensions": 1.53}}, "path": {"about": "Structures and energies here are r²SCAN's as relaxed, before the final single points, and energies count from form A. A letter stands for all of a form's copies by symmetry, and a hop may be taken either way. Up to five of the lowest forms are listed, with those on the path. Other atoms than those named may lie well off their sites.", "forms": {"A": {"r2SCAN_energy_eV": 0.0, "is": "Co between the sites. Nearest to the guest are 6 O at 2.11 to 2.14 Å, 1 Li at 2.22 Å and 1 Ta at 2.40 Å."}, "B": {"r2SCAN_energy_eV": 0.09, "is": "Co on a site of Li, with a displaced Li atom 3.0 Å from it. Nearest to the guest are 6 O at 2.14 to 2.17 Å."}, "C": {"r2SCAN_energy_eV": 0.14, "is": "Co 0.5 Å from a site of Li, with a displaced Li atom 2.2 Å from it. Nearest to the guest are 6 O at 2.06 to 2.19 Å, 1 Li at 2.19 Å and 1 Ta at 2.54 Å."}, "D": {"r2SCAN_energy_eV": 0.98, "is": "Co between the sites, with a displaced Li atom 2.4 Å from it. Nearest to the guest are 4 O at 1.87 to 2.21 Å."}, "E": {"r2SCAN_energy_eV": 1.23, "is": "Co between the sites. Nearest to the guest are 4 O at 1.88 to 2.09 Å and 1 Li at 2.24 Å."}}, "hops": [{"hop": 1, "between": ["A", "D"], "largest_moves": "Co by 1.6 Å and Li by 1.4 Å", "r2SCAN_energies_along_it_eV": [0.0, 0.09, 0.25, 0.9, 1.06, 0.98]}, {"hop": 2, "between": ["C", "D"], "largest_moves": "Co by 1.5 Å", "r2SCAN_energies_along_it_eV": [0.14, 0.33, 0.89, 1.15, 0.98], "is_the_highest": true, "its_moments_or_occupations_change_on_the_way": true}], "a_sequence_of_hops_that_repeats": [1, 2, 2, 1], "at_the_highest_saddle": "Nearest to the guest are 2 O at 1.84 to 1.90 Å and 1 O at 2.15 Å."}, "r2SCAN_as_relaxed_by_sites_in_the_supercell_eV": {"80": 1.19, "250": 1.15, "80, for the larger cell's form and saddle": 1.19}, "structures": {"about": "The cells are the host's r²SCAN ones. The atoms are those within 4.5 Å of the guest, in Å from it, as r²SCAN relaxed them. The saddle needn't lie beside the lowest form.", "space_group": "R3c (161)", "conventional_cell_ang": [[5.137, 0.0, 0.0], [-2.568, 4.449, 0.0], [0.0, 0.0, 13.802]], "supercell_ang": [[0.0, 0.0, -13.802], [0.0, 14.829, 4.601], [12.842, 7.414, -4.601]], "lowest_form": ["Co 0.00 0.00 0.00", "O -1.00 1.35 1.28", "O 1.67 0.19 1.28", "O -0.67 -1.54 1.28", "O -1.85 -0.05 -1.06", "O 0.97 -1.58 -1.06", "O 0.89 1.63 -1.06", "Li 0.00 0.00 -2.22", "Ta 0.00 0.00 2.40", "Ta -2.57 1.51 -0.09", "Ta 2.59 1.47 -0.09", "Ta -0.02 -2.98 -0.09", "Li 0.00 3.00 0.62", "Li -2.60 -1.50 0.62", "Li 2.60 -1.50 0.62", "O -1.56 2.80 -1.07", "O -1.64 -2.76 -1.07", "O 3.21 -0.05 -1.07", "O -3.48 0.21 1.23", "O 1.92 2.91 1.24", "O 1.56 -3.12 1.24", "O -0.62 1.43 -3.41", "O -0.93 -1.26 -3.41", "O 1.56 -0.18 -3.41", "Ta 0.00 2.97 -2.42", "Ta -2.57 -1.49 -2.42", "Ta 2.57 -1.48 -2.42", "O -1.59 -0.14 3.58", "O 0.67 1.45 3.58", "O 0.92 -1.31 3.58", "Li -2.59 1.49 2.89", "Li 0.00 -2.99 2.89", "Li 2.59 1.49 2.89"], "highest_saddle": ["Co 0.00 0.00 0.00", "O -1.18 -0.60 1.28", "O 1.18 -0.18 -1.47", "O -1.51 0.90 -1.24", "Li 0.09 1.42 1.86", "O 1.61 -1.56 1.06", "O 1.96 1.09 1.09", "Ta -2.63 -0.38 -0.23", "Li 0.04 -1.91 -1.98", "Ta 2.72 -0.36 -0.26", "Ta 0.03 1.14 -2.60", "Ta 0.04 -1.93 2.15", "O 0.68 2.56 -1.27", "O -1.93 -1.89 -1.19", "O -0.91 2.85 1.12", "O 0.65 -0.36 3.37", "O -3.21 1.11 1.06", "O -0.61 -3.38 1.11", "O -0.61 -0.40 -3.54", "Li -2.51 -0.38 2.83", "Li 2.59 -0.34 2.76", "O 1.04 -3.48 -1.20", "O -1.55 1.34 3.34", "O 3.65 1.00 -1.19", "O 3.29 -1.91 -1.19", "O -3.54 -1.67 1.04", "Ta 0.04 4.05 -0.27", "Li -2.55 2.60 -1.87", "Li 2.61 2.61 -1.88", "O 1.66 1.36 -3.58", "Li -2.53 -3.33 0.42", "Ta -2.58 2.62 2.05", "O 1.00 2.39 3.33", "Li 2.59 -3.33 0.41", "Ta 2.64 2.63 2.05", "O -1.52 -2.03 3.46", "O 1.60 3.91 1.08", "O 4.20 -0.52 1.09", "O 1.60 -2.03 -3.52", "O -4.22 -0.15 -1.23", "O -0.96 2.46 -3.55"]}, "warnings_in_any_run_including_those_set_aside": {"cutoff_below_recommended": "The cutoff of 420 eV is below the recommended 500 eV.", "changed_orbitals": "An atom's p, d or f electrons moved to other orbitals or atoms between two SCF runs.", "changed_spin": "The magnetic moment of an atom or the cell changed by 0.7 Bohr magnetons between two SCF runs.", "lost_moment": "An atom or the cell lost its initial magnetic moment.", "neb_electronic_states": "The barrier may be based on energies from two different electronic states.", "barrier_in_doubt": "The path is highest at an end point, so it has no barrier, to the accuracy of force_tolerance.", "neb_end_point": "The last end point is at least 0.964 eV higher than another geometry on the same side of the energy maximum, so the barrier from this end point is underestimated."}, "run_times": ["a first look at one charge, with several r²SCAN relaxations side by side, in our DFT code (81 atoms): 436 s on 16 vCPUs (AMD EPYC).", "a stretch of the search, which is many r²SCAN relaxations and elastic bands, in our DFT code, 9 runs (81 to 251 atoms): 783 to 7,019 s each on 16 vCPUs (AMD EPYC, Intel Xeon).", "r²SCAN single point, in our DFT code, 4 runs (81 atoms): 12 to 29 s each on 16 vCPUs (AMD EPYC).", "r²SCAN single point, at the higher cutoff and on the finer mesh, in our DFT code, 6 runs (251 atoms): 124 to 244 s each on 16 vCPUs (AMD EPYC).", "relaxations in r²SCAN and then in HSE06, in our DFT code, 3 runs (81 atoms): 154 to 163 s each on 16 vCPUs (AMD EPYC).", "elastic bands in r²SCAN and then in HSE06, with their ends' relaxations, in our DFT code, 3 runs (81 atoms): 788 to 1,316 s each on 16 vCPUs (AMD EPYC).", "HSE06 single point, in our DFT code (81 atoms): 114 s on 16 vCPUs (AMD EPYC)."]}